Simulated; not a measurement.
{"formula": "V2Fe3Ge2", "space_group": "R3m", "property": "effective masses", "method": {"name": "r²SCAN without spin–orbit coupling or phonons, as the bare bands' conductivity masses, averaged over each edge's carriers at 300 K", "program": "The DFT code and BoltzTraP2 26.3.1", "known_error": "We have no test on the edges of a gap that may lie between d levels, whose masses depend strongly on the functional."}, "notes": ["A carrier's mass is the harmonic mean over directions.", "The distance to the next band is the least at one k-point, among the states within 0.1 eV of the edge.", "Coordinates of k are in the reciprocal axes of the conventional cell.", "The remaining notes are on the crystal's structure and ground state.", "r²SCAN puts the magnetic metals Cr, Fe and Co too low in energy beside many of their compounds, so one that has been made can seem unstable, most of all where that element is among its competing phases.", "In an intermetallic compound, boride, carbide or silicide of a transition metal, the gap in r²SCAN can be too wide as well as too narrow."], "caution": "Some of these results are doubtful; see the notes after them.", "structure": {"cell": {"a": 3.95, "c": 19.143}, "sites": [["V", "3a", 0, 0, 0], ["V", "3a", 0, 0, 0.4904], ["Fe", "3a", 0, 0, 0.1227], ["Fe", "3a", 0, 0, 0.6177], ["Fe", "3a", 0, 0, 0.8707], ["Ge", "3a", 0, 0, 0.2522], ["Ge", "3a", 0, 0, 0.7414]], "relaxed_in": "r²SCAN", "starting_structure": "a calculated one from the Open Quantum Materials Database"}, "values": {"electron_mass_mₑ": 0.61, "electron_masses_by_direction_mₑ": {"in the ab plane": 0.65, "along c": 0.53}, "electron_density_of_states_mass_mₑ": 1.3, "effective_density_of_conduction_states_at_300_K_per_cm3": 3.6e+19, "conduction_bottom_at": "zone-boundary point k = (0, 0.5, 1)", "distance_to_the_next_conduction_band_eV": 0.53, "hole_mass_mₑ": 1.6, "hole_masses_by_direction_mₑ": {"in the ab plane": 1.4, "along c": 2.2}, "hole_density_of_states_mass_mₑ": 4.2, "effective_density_of_valence_states_at_300_K_per_cm3": 2.2e+20, "valence_top_at": "near k = (0, 0.02, 0.05)", "distance_to_the_next_valence_band_eV": 0.0}, "ground_state": {"method": "r²SCAN", "program": "dft", "energy_above_hull_meV_per_atom": 86, "magnetic_order": "none"}, "notes_on_the_results": {"notes": ["The gap of these bands, 0.46 eV, is well under HSE06's with spin–orbit coupling, 1.23, but HSE06 can overstate the gaps of such compounds, so either may be the nearer."]}, "run_times": {"this_property": ["r²SCAN single point with band energies, 6 runs (7 atoms, 256 k-points): from 10 s (bands at 1 k-point) to 33 s (bands at 320 k-points) on 4 vCPUs (AMD EPYC), summing to 2.2 min.", "BoltzTraP2, band interpolation and Boltzmann transport (7 atoms, 5 bands, 561 irreducible k-points): 13 s on 4 vCPUs (AMD EPYC).", "Together these used 9.7 vCPU-minutes."]}}